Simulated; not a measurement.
{"formula": "Ti3GeO8", "space_group": "C222", "property": "point defect", "of": {"defect": "Al on Ge's site"}, "method": {"name": "HSE06 supercell at one k-point, with the atoms held where r²SCAN left them after a search in PBEsol, and corrected for its size", "program": "VASP 6.6.1, with our DFT code for the band gap and the permittivities, and pydefect 0.10.1 for the correction", "known_error": "Only two deep acceptors' levels were checked, which were 0.06 and 0.13 eV deeper than measured."}, "notes": ["Charges from +3 to −1 were calculated, in a supercell of 72 atoms whose images lie 9.6 Å apart. There, at one mean-value k-point, away from Γ, VASP relaxed 14 defect structures with PBEsol, and then, with r²SCAN, the best at each charge that the defect held. A relaxation stops, often at its first step in the second functional, once it is predicted to gain under 4 meV more in the first or 8 meV in the second, and that gain is counted. One that runs out of steps may have up to 50 meV left. The size correction (after Kumagai and Oba) uses a static permittivity of 21 to 34 by axis.", "Only the nearest neighbours are listed, so longer bonds may be left out.", "In such a compound of Ti, HSE06's gap may be too wide as well as too narrow, and the levels' depths err with it.", "The remaining notes are on the crystal's structure and ground state.", "The gap in r²SCAN is typically 20 to 30% too narrow, by our tests."], "caution": "Some of these results are doubtful; see the notes after them.", "values": {"host_band_gap_eV": 3.96, "stable_charges": null, "transition_levels": [{"charges": "+2/-1", "above_valence_band_eV": null, "below_conduction_band_eV": null}]}, "structure": {"cell": {"a": 5.296, "b": 9.565, "c": 5.297}, "sites": [["Ti", "2a", 0, 0, 0], ["Ti", "4k", 0.25, 0.25, 0.7498], ["Ge", "2c", 0.5, 0, 0.5], ["O", "4g", 0, 0.2047, 0], ["O", "4h", 0, 0.301, 0.5], ["O", "8l", 0.2472, 0.4593, 0.7456]], "relaxed_in": "r²SCAN", "starting_structure": "a calculated one from the Alexandria database"}, "ground_state": {"method": "r²SCAN", "program": "our DFT code", "energy_above_hull_meV_per_atom": 30, "magnetic_order": "none"}, "notes_on_the_results": {"notes": ["VASP then ran HSE06 on five of the defect's structures and on the perfect cell, with the atoms held. Those are the states that were stable in r²SCAN or might become so, and the hybrid hasn't tested any other charge. The valence-band top is the perfect cell's highest level, moved by r²SCAN's step from its k-point to the true top, and the gap of 4.0 eV is HSE06's by our DFT code.", "The study in r²SCAN has these doubts. The closed shell at a charge of +1 came out unstable beside a stable open one, from whose structure it wasn't started. So a lower form or spin of it may have been missed, and its energy and levels aren't settled. The hybrid ran only on its structures, so a level beside a charge of +1 isn't settled here either.", "As the Fermi level rises through the gap, the defect's charge seems to go from +2 to −1. (+2/−1) isn't settled, and came out 1.04 eV above the valence-band top and 2.92 eV below the conduction-band bottom. It takes more than one electron at once (negative U), and there the charge +1 lies 0.32 eV higher and 0 lies 0.27 eV higher.", "Counting from the valence-band top, the study from r²SCAN's energies, in the same gap, has (+2/−1) at 0.86 eV. Not all of that study's levels are settled.", "At a charge of −1, it has 6 O at 1.88 to 1.92 Å, where Ge had 6 O at 1.89 Å. At a charge of +2, with one unpaired electron and 88% of the atoms' spin on two O, it has 5 O at 1.75 to 1.90 Å, where Ge had 6 O at 1.89 Å (of which 1 O is now 2.69 Å away), and lies 0.5 Å off the site, and one O atom has moved 1.3 Å off its site, and two O have formed a bond of 1.35 Å.", "At a charge of +2, HSE06 leaves a force of 1.3 eV/Å, net of any in the perfect cell, on an atom, so that state might gain up to some tenths of an eV by relaxing."]}, "run_times": {"this_property": ["Our DFT code, r²SCAN single point (12 atoms, 72 k-points): 13 s on 4 vCPUs (Intel Xeon Platinum 8259CL).", "Our DFT code, HSE06 single point with band energies (12 atoms, 90 k-points, bands at 4 k-points): 68 s on 16 vCPUs (AMD EPYC).", "Our DFT code, r²SCAN single point with band energies (12 atoms, 162 k-points, bands at 4 k-points): 10 s on 4 vCPUs (AMD EPYC 9R45).", "Our DFT code, r²SCAN DFPT Γ-point phonons, permittivity and Born charges with their ground state (12 atoms, 5×5×5 k-mesh, further k-points of its own for the field's response): 3.0 min on 4 vCPUs (Intel Xeon Platinum 8488C).", "pydefect, finite-size charge corrections, 25 runs: 2 to 3 s each on 4 vCPUs, summing to 64 s.", "Its runs, timed or not, include those on the perfect crystal, and the semilocal search for the defect's structures."]}}